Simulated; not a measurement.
{"formula": "Sr6Pd5O15", "space_group": "C2", "property": "doping limits", "method": {"name": "r²SCAN supercells of the charged native defects, at one k-point, corrected for their size, and set against HSE06's band edges", "program": "VASP 6.6.1, with our DFT code for the band edges and the permittivity, and pydefect 0.10.1 for the correction", "known_error": "Where two crystals' limits differed by 0.75 eV or more, the one with the lower value had reached the higher measured carrier density in 26 of 26 p-type pairs, mostly against three oxides, and 36 of 47 n-type ones, and in wide gaps the limits can be too hopeful by 0.7 eV or more."}, "notes": ["A limit is the Fermi level at which the first of these native defects costs nothing, and says nothing of whether a dopant dissolves or is shallow.", "The remaining notes are on the crystal's structure and ground state.", "In our tests on compounds of Rh, Ir, Pd, Pt or Au with oxygen or a halogen, the gap in r²SCAN was typically 30 to 50% narrower than HSE06's, which may itself be too wide."], "values": {"host_band_gap_eV": 2.55, "p_type_limit_above_valence_band_eV": null, "n_type_limit_below_conduction_band_eV": null, "growth_for_these_limits": "the only one that competing phases leave"}, "structure": {"cell": {"a": 10.645, "b": 9.627, "c": 7.097, "beta": 98.26}, "sites": [["Sr", "2a", 0, 0, 0], ["Sr", "2b", 0, 0.8209, 0.5], ["Sr", "4c", 0.1719, 0.3314, 0.8392], ["Sr", "4c", 0.1874, 0.4801, 0.3458], ["Pd", "2a", 0, 0.5992, 0], ["Pd", "4c", 0.0963, 0.1616, 0.403], ["Pd", "4c", 0.2065, 0.6687, 0.7898], ["O", "2b", 0, 0.3206, 0.5], ["O", "4c", 0.0328, 0.5903, 0.7254], ["O", "4c", 0.0791, 0.0869, 0.6609], ["O", "4c", 0.1119, 0.2435, 0.1483], ["O", "4c", 0.1395, 0.8477, 0.8505], ["O", "4c", 0.1875, 0.9988, 0.3027], ["O", "4c", 0.1918, 0.5991, 0.0462], ["O", "4c", 0.2275, 0.7345, 0.5205]], "relaxed_in": "r²SCAN", "starting_structure": "a guess, made by putting other elements into another crystal's structure, and relaxing or resizing it with learned potentials"}, "ground_state": {"method": "r²SCAN", "program": "our DFT code", "energy_above_hull_meV_per_atom": 10, "magnetic_order": "none"}, "notes_on_the_results": {"notes": ["The limits are from vacancies of Sr, Pd and O; interstitial Sr, Pd and O; the antisites Sr on Pd, Sr on O, Pd on Sr, Pd on O, O on Sr and O on Pd. Of the sites of Sr and O, only three each were calculated. Net charges are in brackets, with any spin. The elements' usual charges are no guide here, so each is taken with its electrons paired at growing charges of both signs, up to one that is too great for it, and beyond 4 only as far as its ions' full charges lead. One that involves only Sr keeps its usual charge, though. Unpaired electrons are tried where one of those states has a level for them. A listed state needn't be the defect's stable one anywhere in the gap, and at a high charge may include carriers that the host traps beside it. A defect that rebuilds its bonds in a way that wasn't calculated may cost less, which would make a limit too hopeful. The supercell has 52 atoms, and its images lie 9.5 Å apart. There, at one mean-value k-point, away from Γ, VASP relaxed 224 defect structures with PBEsol, and then, with r²SCAN, each defect's best at each charge that it held. A relaxation stops, often at its first step in the second functional, once it is predicted to gain under 4 meV more in the first or 8 meV in the second, and that gain is counted. One that runs out of steps may have up to 50 meV left. The size correction (after Kumagai and Oba) uses a static permittivity of 15 to 20 by axis.", "Aligned by the mean electrostatic potential, HSE06's valence-band top lies 0.95 eV below r²SCAN's, and its conduction-band bottom 0.39 eV above r²SCAN's, whose gap is 1.21 eV with the supercell's settings. In compounds of Pd, HSE06's gap may err either way, and the limits with it, which we haven't checked. The chemical potentials are bounded by the crystal's competing phases, calculated in our DFT code with r²SCAN at 0 K, and by O₂ at 1000 K and 1 bar, with free energies from CODATA and the NIST-JANAF tables. Any lower form of its own formula is ignored. These energies put the crystal 10 meV per atom above its competing phases of other formulas, which is within the functional's error, so it is taken as level with them, which narrows the chemical potentials' range or fixes them.", "p-type limit: not settled, since the whole cell rearranged around interstitial O (2+), interstitial O (4+), Sr on Pd (2+), Pd on Sr (2+), O on Sr (2+) and O on Pd (2+), which might pin first. The structures that did settle put it at 0.42 eV or more, counted from the valence-band top into the gap. With the Fermi level at that value, the O vacancy (+, spin 1/2) costs nothing. This is with chemical potentials, counted from the elements at 0 K, of −5.97 eV for Sr, −1.02 eV for Pd and −0.38 eV for O, in equilibrium with solid Sr₂Pd₃O₈ from Alexandria, solid Sr₇Pd₄O₁₅ (structure by analogy) and solid Sr₃Pd₂O₆ (structure by analogy). By these energies the crystal can't form from O₂ at 1000 K and 1 bar (−1.10 eV for O). The limit depends on how stable solid Sr₂Pd₃O₈, solid Sr₇Pd₄O₁₅ and solid Sr₃Pd₂O₆ really are, for which only a predicted structure was used.", "In that growth, with the Fermi level at the valence-band top, the formation energies, in the order in which the donors would pin it, are −0.42 eV for the O vacancy (+, spin 1/2), −0.71 eV for the O vacancy (2+), 0.62 eV for interstitial Pd (2+), 0.80 eV for interstitial Sr (2+), 2.31 eV for Sr on O (4+), 2.61 eV for Pd on Sr (4+), 2.25 eV for Sr on O (3+, spin 1/2), 1.87 eV for Pd on O (2+), 2.66 eV for Sr on O (2+), 1.89 eV for interstitial Pd (+, spin 1/2), 2.62 eV for Pd on O (+, spin 1/2) and 4.00 eV for Sr on O (+, spin 1/2). Where a defect costs more at a greater charge, by these energies it never takes that charge with the Fermi level in the gap. Around the O vacancy (+, spin 1/2), its nearest Pd (at first 1.94 Å away) moves about 0.3 Å inwards.", "n-type limit: not settled, since the whole cell rearranged around one form of interstitial O (4−) and one form of O on Sr (4−), which might pin first. The structures that did settle put it at 0.74 eV or more, counted from the conduction-band bottom into the gap. With the Fermi level at that value, the Pd vacancy (4−) costs nothing. This is in the same growth. The limit depends on how stable solid Sr₂Pd₃O₈, solid Sr₇Pd₄O₁₅ and solid Sr₃Pd₂O₆ really are, for which only a predicted structure was used.", "In that growth, with the Fermi level at the conduction-band bottom, the formation energies, in the order in which the acceptors would pin it, are −2.97 eV for the Pd vacancy (4−), −1.32 eV for the Sr vacancy (2−), −1.84 eV for the Sr vacancy (3−, spin 1/2), −1.03 eV for the Pd vacancy (2−), −1.98 eV for the O vacancy (4−), −1.86 eV for O on Pd (4−), −2.22 eV for the O vacancy (5−, spin 1/2), −1.18 eV for Sr on Pd (4−), −0.95 eV for interstitial O (4−), −0.43 eV for the O vacancy (2−), −0.60 eV for interstitial O (3−, spin 1/2), −0.60 eV for O on Sr (3−, spin 1/2), −0.40 eV for O on Pd (2−), −0.38 eV for O on Sr (5−, spin 1/2), −0.26 eV for Pd on Sr (4−), −0.09 eV for Pd on Sr (3−, spin 1/2), −0.05 eV for O on Sr (2−), −0.07 eV for O on Sr (4−), 0.02 eV for interstitial O (2−), 0.63 eV for Pd on O (5−, spin 1/2), 0.18 eV for the O vacancy (−, spin 1/2), 0.89 eV for Pd on O (4−), 0.52 eV for Pd on Sr (2−), 0.35 eV for interstitial O (−, spin 1/2), 1.36 eV for interstitial Pd (3−, spin 3/2), 0.95 eV for Sr on Pd (2−), 2.96 eV for Sr on O (5−, spin 1/2), 0.91 eV for O on Sr (−, spin 1/2), 1.88 eV for interstitial Pd (2−), 2.33 eV for Pd on O (2−), 3.80 eV for Sr on O (3−, spin 1/2), 5.67 eV for Sr on O (4−), 3.47 eV for Sr on O (2−), 1.82 eV for Sr on Pd (−, spin 1/2), 2.31 eV for interstitial Pd (−, spin 3/2) and 2.77 eV for Pd on O (−, spin 1/2). Where a defect costs more at a greater charge, by these energies it never takes that charge with the Fermi level in the gap. For interstitial Pd (4−), a lower form of Sr on O (2−), a lower form of Sr on O (4−), a lower form of Sr on O (3−, spin 1/2) and a lower form of Pd on Sr (4−) there is only a rough estimate from PBEsol, by which each would pin the Fermi level later. Around the Pd vacancy (4−), its 6 nearest O (at first 1.99 to 2.03 Å away) move by 0.1 to 0.3 Å outwards.", "The Pd vacancy (2+), the O vacancy (4+), the O vacancy (3+), interstitial Pd (4+), interstitial Pd (3+), Sr on Pd (4+), Pd on Sr (3+), Pd on O (4+), Pd on O (3+), O on Sr (4+), O on Sr (3+), O on Pd (4+) and Pd on Sr (−) are left out, since each doesn't hold that charge here, and takes electrons from the valence band or from distant atoms. Sr on Pd (3−) is left out, since it doesn't hold that charge here, and gives electrons to the conduction band or to distant atoms. Whether a defect holds a charge was tested only in PBEsol or r²SCAN, so a state that is left out might be held with the Fermi level between r²SCAN's band edge and HSE06's. A hole or an electron in a wide orbital that is made of a band's own states is taken to move with that band's edge from r²SCAN to HSE06. The formation energies above include that change, which is 3.79 eV for Pd on Sr (4+) and 1.89 eV for Sr on O (4−)."]}, "run_times": {"this_property": ["Our DFT code, r²SCAN single point (26 atoms, 30 k-points): 36 s on 4 vCPUs (Intel Xeon).", "Our DFT code, HSE06 single point with band energies (26 atoms, 50 k-points, bands at 1 k-point): 5.1 min on 16 vCPUs (Intel Xeon).", "Our DFT code, r²SCAN single point with band energies (26 atoms, 54 k-points, bands at 4 k-points): 18 s on 16 vCPUs (Intel Xeon).", "Our DFT code, r²SCAN DFPT Γ-point phonons, permittivity and Born charges with their ground state (26 atoms, 75 k-points, further k-points of its own for the field's response): 4.2 min on 16 vCPUs (Intel Xeon).", "pydefect, finite-size charge corrections, 276 runs: 2 to 5 s each on 4 vCPUs, summing to 12 min.", "Its runs, timed or not, include those on the perfect crystal, and any on an element, but not those behind its hull of competing phases."]}}